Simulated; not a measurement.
{"formula": "TiFeRuGe", "space_group": "F-43m", "property": "pair of antisites", "of": {"defect": "Fe and Ru on each other's sites", "charge": 0}, "method": {"name": "r²SCAN supercell, relaxed in a fixed cell", "program": "dft", "known_error": "It wasn't checked against measurement; in our tests larger cells changed it by up to 0.52 eV, and may change it by more where the two atoms aren't neighbours or leave their sites."}, "notes": ["Two nearby atoms of unlike elements, from among Fe, Ge, Ru and Ti, were exchanged in a supercell of 64 atoms that repeats every 10.2 Å, and all atoms were relaxed in the fixed cell.", "Only the neutral defect was calculated, though in a crystal with a gap a charged one may cost less.", "The remaining notes are on the crystal's structure and ground state.", "r²SCAN puts the magnetic metals Cr, Fe and Co too low in energy beside many of their compounds, so one that has been made can seem unstable, most of all where that element is among its competing phases.", "In an intermetallic compound, boride, carbide or silicide of a transition metal, the gap in r²SCAN can be too wide as well as too narrow."], "caution": "Some of these results are doubtful; see the notes after them.", "structure": {"cell": {"a": 5.907}, "sites": [["Ti", "4a", 0, 0, 0], ["Fe", "4c", 0.25, 0.25, 0.25], ["Ru", "4d", 0.75, 0.75, 0.75], ["Ge", "4b", 0.5, 0.5, 0.5]], "relaxed_in": "r²SCAN", "starting_structure": "a calculated one from the Open Quantum Materials Database"}, "values": {"energy_to_exchange_two_nearby_atoms_eV": -0.04}, "ground_state": {"method": "r²SCAN", "program": "dft", "energy_above_hull_meV_per_atom": 84, "magnetic_order": "none"}, "notes_on_the_results": {"notes": ["The cheapest pair is Fe–Ru (2.95 Å), whose exchange takes −0.04 eV. Since that is below zero, the crystal is lower with some atoms exchanged than in this order.", "The mean distance to the atoms that were nearest to each site goes from 2.56 to 2.59 Å with Ru on Fe's site (4 Ti and 4 Ge) and from 2.56 to 2.52 Å with Fe on Ru's site (4 Ti and 4 Ge).", "The crystal's gap in r²SCAN is 0.40 eV, and the swap leaves no level deep in it, and no free electrons or holes.", "A learned potential (PET-OMat) gave DFT its first guess, and found no other low minimum by pushing the atoms around this pair, leaving aside any in which it goes back. Further pairs were relaxed only with that potential, which puts Ge–Ti (2.95 Å), Fe–Ti (2.56 Å), Fe–Ge (2.56 Å) and 2 more higher, though it can misrank them."]}, "run_times": {"this_property": ["The learned potential PET-OMat, relaxations of a supercell with an antisite pair (64 atoms, 6 defect positions): 23 s on 16 vCPUs (Intel Xeon).", "r²SCAN relaxation in a fixed cell, 2 runs (64 atoms, 3×3×3 k-mesh, 4 steps): 44 to 63 s each on 16 vCPUs.", "r²SCAN single point, 3 runs (64 atoms): from 73 s (4×4×4 k-mesh) to 3.7 min (3×3×3 k-mesh, spin-polarised) on 16 vCPUs, summing to 6.9 min.", "r²SCAN single point (4 atoms, 432 k-points): 7 s on 4 vCPUs (Intel Xeon).", "Together these used 2.4 vCPU-hours.", "Its runs, timed or not, include those on the perfect crystal."]}}